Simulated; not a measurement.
{"formula": "Na2ZnCl4", "space_group": "Pnma", "property": "surface energy and band edges", "of": {"face": "(0 1 0)", "termination": "half a plane of Na, with Cl at 0.20 Å beneath it as cut"}, "method": {"name": "r²SCAN on a slab, with HSE06 for the band edges that are marked so", "program": "our DFT code", "known_error": "In our tests on ten faces, ionisation energies were on average 0.4 eV off in HSE06 and 0.8 in r²SCAN, and up to 1.1 and 1.7 too low (MgO), and seven faces' affinities 0.3 and 0.4 eV off on average, and up to 0.9 and 1.2; the surface energy is untested."}, "notes": ["The band edges are the crystal's own, and leave out the face's states in the gap.", "The cut leaves half of one plane on each side, and a face that ends in a whole plane can have very different values.", "The cut breaks 11.5 Na–Cl (2.77 to 2.81 Å) bonds per nm², for the two new faces together.", "The slab is bare and stoichiometric. A learned potential (PET-OMat) chose its cut and starting positions, from which r²SCAN relaxed it, with its middle held. A reconstruction may have been missed.", "The remaining notes are on the crystal's structure and ground state.", "The gap of a halide in r²SCAN is typically 25 to 35% too narrow, by our tests."], "caution": "Some of these results are doubtful; see the notes after them.", "structure": {"cell": {"a": 13.672, "b": 8.025, "c": 6.385}, "sites": [["Na", "4a", 0, 0, 0], ["Na", "4c", 0.23, 0.25, 0.4912], ["Zn", "4c", 0.4085, 0.25, 0.9116], ["Cl", "4c", 0.0623, 0.25, 0.7322], ["Cl", "4c", 0.4085, 0.25, 0.2626], ["Cl", "8d", 0.1656, 0.5255, 0.2595]], "relaxed_in": "r²SCAN", "starting_structure": "a calculated one from the Materials Project", "slab": {"atoms": 84, "thickness_A": 24.1, "surface_cell": {"a": 6.39, "b": 13.67, "gamma": 90.0}}}, "values": {"surface_energy_J_per_m2": 0.26, "ionisation_energy_eV": 7.53, "electron_affinity_eV": 2.18, "ionisation_energy_hse06_eV": 8.16, "electron_affinity_hse06_eV": 2.02, "gap_at_face_eV": 5.01, "filled_surface_states_above_valence_top_eV": 0.33, "tensile_surface_stress_averaged_over_directions_N_per_m": 0.2, "outer_atoms_move_out_from_slab_middle_A": {"Na": -0.45}}, "ground_state": {"method": "r²SCAN", "program": "our DFT code", "energy_above_hull_meV_per_atom": 0, "magnetic_order": "none"}, "notes_on_the_results": {"notes": ["Relaxing moves Cl atoms by up to 1.1 Å, so the values are of a face that has rearranged, and may no longer end as it was cut.", "Another cut of this face gives 0.25 J/m², as the mean of its two sides.", "The remaining notes are on the crystal's structure and ground state.", "Only estimates put some other structures of this formula higher, so one may still be lower. They rest partly on a stored DFT result in ABINIT's r²SCAN, shifted by a fit to the scale of our DFT code's r²SCAN, and partly on structures that a learned potential relaxed, and DFT didn't."]}, "run_times": {"this_property": ["The learned potential PET-OMat, first guess at the structure, which DFT may not use (28 atoms): 9 s on 4 vCPUs (Intel Xeon).", "The learned potential PET-OMat, screening and relaxations of candidate slabs, 3 runs (at most 128 atoms): from 2.0 min (1 face) to 9.0 min (13 faces) on 16 vCPUs, summing to 14 min.", "Our DFT code, r²SCAN relaxation in a fixed cell, 8 runs (cell with vacuum): from 18 s (28 atoms, 6 k-points, 6 steps) to 3.2 min (168 atoms, 4 k-points, 5 steps) on 16 vCPUs, summing to 10 min.", "Our DFT code, r²SCAN single point, 7 runs: from 25 s (28 atoms, 24 k-points) to 48 s (28 atoms, 12 k-points, cell with vacuum) on 4 vCPUs (AMD EPYC), summing to 3.8 min.", "Our DFT code, r²SCAN single point, 10 runs: from 13 s (56 atoms, 12 k-points) to 2.0 min (168 atoms, 4 k-points, cell with vacuum) on 16 vCPUs (AMD EPYC), summing to 8.5 min.", "Our DFT code, r²SCAN single point with band energies, 4 runs (cell with vacuum): from 46 s (56 atoms, 12 k-points, bands at 16 k-points) to 6.3 min (168 atoms, 4 k-points, bands at 12 k-points) on 16 vCPUs (AMD EPYC), summing to 12 min.", "Our DFT code, r²SCAN single point with band energies, 2 runs (28 atoms, bands at 1 k-point): 15 s (8 k-points) and 18 s (18 k-points) on 4 vCPUs (AMD EPYC).", "Our DFT code, HSE06 single point, 5 runs: from 20 s (28 atoms, 8 k-points) to 2.1 min (112 atoms, 1 k-point, cell with vacuum) on 16 vCPUs (AMD EPYC), summing to 4.7 min.", "Together these used 14 vCPU-hours.", "These runs were for 4 cuts of its faces together."]}}